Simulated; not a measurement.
{"formula": "Rb2CuI2Cl2", "space_group": "Cmce", "property": "effective masses", "method": {"name": "r²SCAN+rVV10 without spin–orbit coupling or phonons, as the bare bands' conductivity masses, averaged over each edge's carriers at 300 K", "program": "The DFT code and BoltzTraP2 26.3.1"}, "notes": ["A carrier's mass is the harmonic mean over directions.", "The distance to the next band is the least at one k-point, among the states within 0.1 eV of the edge.", "Spin–orbit coupling on its heavy atoms can change the masses markedly.", "Spin–orbit coupling splits a degenerate valence top, and can make the holes' density-of-states mass lighter.", "The moments are held in their order, which a real crystal may have lost at 300 K. Another order, even of nearly the same energy, can halve or double a heavy mass.", "Values are capped at 50 mₑ. A heavier mass is only rough, and the interpolation's noise can make it far too light.", "The remaining notes are on the crystal's structure and ground state.", "Without a U, the gap in r²SCAN+rVV10 of a compound with moments on an open d shell can be several times too narrow.", "r²SCAN+rVV10 can choose the wrong magnetic order, or give one to a crystal that really has none."], "caution": "Some of these results are doubtful; see the notes after them.", "values": {"electron_mass_mₑ": 7.7, "electron_masses_by_direction_mₑ": {"along b": 5.0, "along c": 5.3, "along a": "over 50"}, "electron_density_of_states_mass_mₑ": 13, "effective_density_of_conduction_states_at_300_K_per_cm3": 1.2e+21, "distance_to_the_next_conduction_band_of_its_spin_eV": 0.0, "hole_mass_mₑ": 4.1, "hole_masses_by_direction_mₑ": {"along b": 3.3, "along c": 3.4, "along a": 7.4}, "hole_density_of_states_mass_mₑ": 7.2, "effective_density_of_valence_states_at_300_K_per_cm3": 4.8e+20, "distance_to_the_next_valence_band_of_its_spin_eV": 0.0}, "structure": {"cell": {"a": 17.153, "b": 7.316, "c": 7.316}, "sites": [["Rb", "8d", 0.3753, 0, 0], ["Cu", "4a", 0, 0, 0], ["I", "8d", 0.1601, 0, 0], ["Cl", "8f", 0, 0.2172, 0.2172]], "relaxed_in": "r²SCAN+rVV10", "starting_structure": "a calculated one, made by putting other elements into a structure from the Materials Project or the Crystallography Open Database and relaxing it with the learned potential PET-OMat"}, "ground_state": {"method": "r²SCAN+rVV10", "program": "dft", "energy_above_hull_meV_per_atom": 0, "magnetic_order": "antiferromagnetic"}, "notes_on_the_results": {"notes": ["Electrons: 5.05 mₑ along b, 5.35 along c and 390 along a, with a harmonic mean of 7.74. Their density-of-states mass, with all bands and valleys, is 13.4 mₑ. Two bands of one spin meet at the edge, to within 5 meV.", "Two bands of one spin meet at the valence top, to within 5 meV.", "The gap of these bands, 0.83 eV, is well under HSE06's, 1.95, but HSE06 can overstate the gaps of such compounds, so either may be the nearer.", "The magnetic cell is twice as large as the crystal's primitive cell. That folds the bands, so the next band can be the same one, brought from another wavevector."], "on_the_method": {"known_error": "We have no test on magnets or on bands as narrow as its electrons' and holes', whose masses depend strongly on the functional, and whose real carriers often hop as small polarons."}}, "run_times": {"this_property": ["r²SCAN+rVV10 single point with band energies, 6 runs (28 atoms, 48 k-points, spin-polarised): from 46 s (bands at 18 k-points) to 9.3 min (bands at 320 k-points) on 16 vCPUs (Intel Xeon), summing to 26 min.", "BoltzTraP2, band interpolation and Boltzmann transport (28 atoms, 22 bands, 287 irreducible k-points): 5 s on 4 vCPUs (AMD EPYC).", "Together these used 6.9 vCPU-hours."]}}